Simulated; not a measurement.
{"formula": "C11H11FN2O", "space_group": "P2_1", "property": "orbital make-up of the electronic states", "method": {"name": "r²SCAN+rVV10, with Löwdin's projections of the states", "program": "our DFT code", "known_error": "In our tests on 61 crystals, our DFT code and VASP agreed within 0.05 eV on a centre and 1 point on a share nine times in ten, but another choice of orbitals often changes a share by 10 to 60% of itself, and typically moves a centre by 0.1 eV, or by 0.3 for an early metal's d and 0.7 for a metal's p."}, "notes": ["Our DFT code projects the states on free atoms' orbitals, made orthogonal by Löwdin's method, and our own script averages over energy, so counts and shares are approximate.", "A shell's centre is the mean energy of the middle 80% of its filled states, over all its element's atoms, and its marks are the means around their 10% and 90% points. Its count includes its share of the bonds, so a formally empty shell has one too.", "What a shell has below the lowest energy that is counted, as in the 2s bands of N, O and F, is left out, so its count can be short.", "Energies are from the valence-band top, and states are counted down to −12 eV. A shell may have gaps between its marks, so its centre is a mean and needn't be a level. Weight in a distant band can pull a mark far out, and the centre too.", "The shares of the highest filled and the lowest empty state are means over any states that are degenerate with them. Those within 0.3 eV can differ, since a flatter band nearby can outweigh that state.", "The rest of the states lies in shells that aren't named, such as most elements' outer s, or in no orbital, as between the atoms.", "The remaining notes are on the crystal's structure and ground state.", "In a crystal of molecules, the gap in r²SCAN+rVV10 was typically 35 to 45% narrower than by G₀W₀ in our tests."], "values": {"filled_shells": {"C 2p": {"electrons_per_atom": 2.8, "centre_eV": -4.85, "lower_mark_eV": -9.4, "upper_mark_eV": -0.6}, "H 1s": {"electrons_per_atom": 0.7, "centre_eV": -5.96, "lower_mark_eV": -9.8, "upper_mark_eV": -2.9}, "O 2p": {"electrons_per_atom": 4.8, "centre_eV": -3.37, "lower_mark_eV": -8.1, "upper_mark_eV": -0.8}, "N 2p": {"electrons_per_atom": 3.4, "centre_eV": -4.53, "lower_mark_eV": -9.9, "upper_mark_eV": -1.4}, "F 2p": {"electrons_per_atom": 5.3, "centre_eV": -5.81, "lower_mark_eV": -9.0, "upper_mark_eV": -3.1}}, "shares_within_0.3_eV_of_the_valence_band_top_percent": {"C 2p": 87, "O 2p": 6, "N 2p": 4, "F 2p": 2, "H 1s": 1, "the rest": 1}, "shares_within_0.3_eV_of_the_conduction_band_bottom_percent": {"C 2p": 90, "H 1s": 1, "N 2p": 1, "F 2p": 1, "the rest": 7}, "shares_of_the_highest_filled_state_percent": {"C 2p": 88, "O 2p": 5, "N 2p": 4, "F 2p": 1, "H 1s": 1, "the rest": 1}, "shares_of_the_lowest_empty_state_percent": {"C 2p": 90, "H 1s": 2, "the rest": 8}}, "structure": {"cell": {"a": 6.952, "b": 5.307, "c": 12.545, "beta": 95.45}, "sites": [["C", "2a", 0.0143, 0, 0.3737], ["C", "2a", 0.0238, 0.671, 0.7098], ["C", "2a", 0.0864, 0.39, 0.2886], ["C", "2a", 0.1606, 0.0436, 0.4549], ["C", "2a", 0.1876, 0.6192, 0.7948], ["C", "2a", 0.2166, 0.0215, 0.0684], ["C", "2a", 0.2343, 0.4365, 0.3688], ["C", "2a", 0.2675, 0.2621, 0.4503], ["C", "2a", 0.347, 0.9871, 0.1559], ["C", "2a", 0.3724, 0.7412, 0.7601], ["C", "2a", 0.4005, 0.3487, 0.0794], ["H", "2a", 0.056, 0.5267, 0.2248], ["H", "2a", 0.0695, 0.3284, 0.6262], ["H", "2a", 0.0985, 0.901, 0.0382], ["H", "2a", 0.155, 0.7066, 0.8704], ["H", "2a", 0.1906, 0.9115, 0.5203], ["H", "2a", 0.2208, 0.3203, 0.8869], ["H", "2a", 0.3218, 0.6052, 0.37], ["H", "2a", 0.3668, 0.8389, 0.2145], ["H", "2a", 0.352, 0.9445, 0.7505], ["H", "2a", 0.4043, 0.6597, 0.6838], ["H", "2a", 0.4677, 0.5276, 0.0654], ["O", "2a", 0.2169, 0.3578, 0.8089], ["N", "2a", 0.2512, 0.2488, 0.021], ["N", "2a", 0.4628, 0.1967, 0.1621], ["F", "2a", 0.4086, 0.3102, 0.53]], "relaxed_in": "r²SCAN+rVV10", "starting_structure": "a measured one from the Crystallography Open Database"}, "ground_state": {"method": "r²SCAN+rVV10", "program": "our DFT code", "energy_above_hull_meV_per_atom": 243, "magnetic_order": "none"}, "notes_on_the_results": {"notes": ["The remaining notes are on the crystal's structure and ground state.", "Its volume ends 8% smaller than in the measured structure from which it began. The calculation leaves out thermal and zero-point expansion."]}, "run_times": {"this_property": ["Our DFT code, r²SCAN+rVV10 single point with density of states (52 atoms, 60 k-points, 440-point k-mesh for the density of states): 2.2 min on 16 vCPUs (AMD EPYC)."]}}